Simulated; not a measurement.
{"formula": "Sc6PdGa5", "space_group": "Cmmm", "property": "plasma frequency and Fermi velocity", "method": {"name": "r²SCAN", "program": "The DFT code and BoltzTraP2 26.3.1", "known_error": "In our tests on 28 metals, its plasma frequencies missed the measured ones by 13% in the median and were mostly too high, most of all in the magnets Fe and FeSn, at 1.7 and 2.6 times the measured."}, "notes": ["BoltzTraP2 interpolated the bands from 1112 irreducible k-points. The sums over the Fermi surface are at 300 K, without spin–orbit coupling. The plasma frequency is Drude's, unscreened. All electrons are taken to have one mean free path λ, which isn't calculated. Correlations that make electrons heavier are left out."], "values": {"plasma_frequency_eV": 2.71, "rms_fermi_velocity_1e5_m_per_s": 3.0, "resistivity_times_mean_free_path_1e-16_ohm_m2": 21.9, "lowest_plasma_frequency_eV": 2.18, "highest_plasma_frequency_eV": 3.12, "resistivity_times_mean_free_path_along_best_axis_1e-16_ohm_m2": 15.8, "resistivity_times_mean_free_path_along_worst_axis_1e-16_ohm_m2": 34.3}, "structure": {"cell": {"a": 4.707, "b": 14.119, "c": 6.715}, "sites": [["Sc", "4k", 0, 0, 0.2514], ["Sc", "8n", 0, 0.3339, 0.2472], ["Pd", "2b", 0.5, 0, 0], ["Ga", "2c", 0.5, 0, 0.5], ["Ga", "4i", 0, 0.1622, 0], ["Ga", "4j", 0, 0.1684, 0.5]], "relaxed_in": "r²SCAN", "starting_structure": "a calculated one from the Alexandria database"}, "ground_state": {"method": "r²SCAN", "program": "dft", "energy_above_hull_meV_per_atom": 38, "magnetic_order": "none"}, "notes_on_the_results": {"notes": ["The plasma frequency is 3.12 eV along c, 2.74 along a and 2.18 along b, with a root mean square of 2.71. On their own k-mesh, these sums have 0.58 states per eV and atom at the Fermi level.", "The resistivity times λ is 15.8 × 10⁻¹⁶ Ω m² along c, 22.6 along a and 34.3 along b, with a harmonic mean of 21.9."]}, "run_times": {"this_property": ["r²SCAN single point with band energies, 7 runs (12 atoms, 192 k-points): from 10 s (bands at 70 k-points) to 40 s (bands at 1,112 k-points) on 16 vCPUs (AMD EPYC), summing to 2.4 min.", "BoltzTraP2, band interpolation and Boltzmann transport, 4 runs (12 atoms, 8 bands): from 4 s (168 irreducible k-points) to 12 s (1,112 irreducible k-points) on 4 vCPUs (AMD EPYC), summing to 25 s.", "Together these used 39 vCPU-minutes."]}}